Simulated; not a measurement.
{"formula": "CeBiCl6", "space_group": "C2/m", "property": "refractive index and optical absorption", "method": {"name": "r²SCAN+rVV10 by independent particles, moved to HSE06's gap, without excitons, local fields, phonons or spin–orbit coupling", "program": "dft", "known_error": "We have no test on magnets, and in our tests on 54 other crystals with direct gaps over 1.2 eV, it missed the refractive index measured below the gap by 3% on average."}, "notes": ["Spin–orbit coupling, which is left out, splits a partly filled f shell, and may change the gap and this spectrum markedly.", "The onsets share the error of HSE06's gap. We have no test on such magnets, and in our tests on 44 magnetic insulators of 3d metals HSE06 missed the measured gap by 0.7 eV on average.", "Coordinates of k are in the reciprocal axes of the conventional cell.", "The remaining notes are on the crystal's structure and ground state.", "r²SCAN leaves the 4f electron of trivalent Ce at the Fermi level, which can make an insulator a metal. A partly filled 4f shell has several states in r²SCAN, and a calculation can end in one that is up to 0.1 eV per atom above the lowest.", "With spin–orbit coupling a gap in r²SCAN+rVV10 is usually too narrow, so it needn't be nearer the real one than the gap without.", "r²SCAN+rVV10 can choose the wrong magnetic order, or give one to a crystal that really has none."], "caution": "Some of these results are doubtful; see the notes after them.", "structure": {"cell": {"a": 6.826, "b": 10.93, "c": 6.818, "beta": 105.75}, "sites": [["Ce", "2a", 0, 0, 0], ["Bi", "2d", 0, 0.5, 0.5], ["Cl", "4i", 0.2462, 0, 0.7426], ["Cl", "8j", 0.242, 0.3334, 0.7486]], "relaxed_in": "r²SCAN+rVV10", "starting_structure": "a calculated one from the Alexandria database"}, "values": {"refractive_index_at_long_wavelengths": 1.77, "electronic_permittivity": 3.13, "refractive_index_at_589_nm": 1.79, "refractive_index_at_589_nm_by_polarisation": {"along b": 1.75, "at 36° from a": 1.81, "at 51° from c": 1.82}, "birefringence_at_long_wavelengths": 0.072, "birefringence_at_589_nm": 0.076, "abbe_number": 47, "onset_of_direct_absorption_at_1_per_μm_eV": 6.28, "onset_above_band_gap_eV": 2.01, "onset_of_direct_absorption_at_10_per_μm_eV": 7.38, "direct_absorption_at_589_nm_per_μm": 0, "efficiency_of_an_ideal_solar_cell_0.5_μm_thick_by_direct_absorption_percent": 0.0}, "ground_state": {"method": "r²SCAN+rVV10", "program": "dft", "energy_above_hull_meV_per_atom": 88, "magnetic_order": "ferromagnetic", "kind_of_order_is_decided_in_this_method": false}, "notes_on_the_results": {"notes": ["Every transition is moved up by 3.22 eV, which makes the least direct gap 4.27 eV, as in HSE06. That is also its band gap.", "The transition across r²SCAN+rVV10's least direct gap, at a point near k = (0.44, 0, −0.56), is forbidden or nearly so: its Kane energy 2|p|²/m is under 0.01 eV. No transition at that point up to 3.0 eV higher has a mean Kane energy of 1 eV.", "Direct absorption that is under 1 per μm, but can still matter in a thick piece, begins at the least direct gap of 4.27 eV.", "Some polarisation reaches 1 per μm at 6.23 eV, and at 6.37 eV all of them do, a spread of 0.14 eV. The first polarisation lies at 13° from c and the last at 51° from a, 67° apart. In between, the strongest absorption falls back to 1.7 per μm, at 6.35 eV.", "Up to 11 eV, the mean ε₂, smoothed by 0.1 eV, has peaks of 0.42 at 6.8 eV, 5.7 at 8.2 eV and 6.8 at 9.1 eV.", "The shift exceeds the gap that it corrects, so the strength of the absorption near the edge is uncertain. Where that absorption is strong, the index is uncertain too, even at long wavelengths. In a magnet one shift for all transitions is crude, and those within an ion's own shell, which colour many such crystals, are missing. Local fields would lower the index and the absorption most for light polarised perpendicular to its layers. In our tests on four layered semiconductors, that index less the one within the layers was 0.2 to 0.6 too high, so a large birefringence may be half the real one, and a small one many times too small or of the wrong sign. With Bi, spin–orbit coupling could lower the edge by anything from almost nothing to about 1.2 eV, and no value from this spectrum is corrected for that. If p, d or f levels of Bi form a band edge, spin–orbit coupling mixes them, which can brighten a weak or forbidden transition, though not one that parity forbids, and can shrink the spread between polarisations. r²SCAN+rVV10 misplaces the f levels of Ce, so the transitions from or to them are unreliable.", "The remaining notes are on the crystal's structure and ground state.", "The magnetic order is undecided, since the lowest states are too close to rank with confidence.", "The gap depends on the order: in r²SCAN+rVV10 and on the same k-points, another state, with opposed spins and no net moment, has a gap that is 0.07 eV wider.", "Beside the open 4f shell of trivalent Ce, the gap in r²SCAN+rVV10 usually opens at the 4f levels, and one of this size was typically a third of HSE06's in our tests."]}, "run_times": {"this_property": ["HSE06 single point with band energies (8 atoms, 30 k-points, bands at 6 k-points, spin-polarised): 2.4 min on 16 vCPUs (Intel Xeon).", "r²SCAN+rVV10 single point with independent-particle optics, 2 runs (8 atoms, 192 k-points, spin-polarised): 55 s (1 k-point for the optics, 26 empty bands) and 6.2 min (56 empty bands, k·p interpolation between the k-points) on 16 vCPUs (Intel Xeon).", "Together these used 2.5 vCPU-hours."]}}